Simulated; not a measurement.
{"property": "adsorption energy", "adsorbate": "HCOOH", "adsorbate_name": "formic acid", "adsorbate_formula": "CH2O2", "surface": "bare Cu₂O(111)", "series": ["Adsorption of the carboxylic acids, RCOOH, on bare Cu₂O(111), changing the group R", "Adsorption of HCOOH on bare oxides, changing the oxide"], "definition": "The energy of the slab with one adsorbate, less those of the relaxed clean slab and the free adsorbate, so that a negative one means binding. It has no zero-point, thermal or spin–orbit term.", "method": "Plane-wave PAW DFT, with a dipole correction and Gaussian smearing of 0.01 eV, extrapolated to none. r²SCAN+rVV10 relaxed the slabs at a cutoff of 570 eV with the Γ point. rev-vdW-DF2, RPBE-D3, HSE06-D3 and ωB97M-V are self-consistent single points on those structures, at 510 eV (570 for ωB97M-V). D3 is the dftd3 library's, with zero damping for RPBE and Becke–Johnson damping for HSE06. The free adsorbate is in a box, at Γ. The DFT code's cutoffs are the middle of a smooth edge, and its single points have its search for lower electronic states. The slab's runs have no spin, and that with the adsorbate was tested for a magnetic state.", "slab": "The slab was cut from the bulk crystal, with 4 trilayers, of which the lowest 2 are held. Its back is bare and relaxed. Its cell has 32 O and 64 Cu, and one adsorbate on one side, which is 0.81 per nm².", "search": "The learned potential PET-MAD with D3 proposed poses from 80 starts and 48 further moves. DFT took a few steps in 7 trials, and went on to relax 4. The search was for the whole molecule, and didn't look for its reactions, whose products may lie much lower. Starts were put in contact, so a barrier may lie between the gas and a structure here.", "known_errors": "Against 25 measured energies of small molecules on bare MgO, TiO₂ and ZnO, r²SCAN+rVV10 passed our check. It missed them by 0.12 eV on average (20% of their mean), always binding too strongly, and changes between like cases by 0.08 eV (23%). The other methods' errors in the energies were 9% in rev-vdW-DF2, 17% in RPBE-D3, 24% in HSE06-D3 and 19% in ωB97M-V. In 76 adsorptions of molecules on silicon and, less often, its oxide and nitride, mostly weak ones, the mean differences from our values corrected to CCSD(T) were 8% (0.05 eV) for r²SCAN+rVV10, 10% for rev-vdW-DF2, 12% for ωB97M-V, 15% for RPBE-D3 and 17% for HSE06-D3. In 70 random cases, two searches that were at least as thorough as this one differed by over 0.05 eV in five (by up to 1.2 eV, or about 50%), and in a sixth only one of them found a minimum with the molecule whole. So a lower structure is missed in a few per cent or more. In 25 cases, 1.3 to 2 times the area moved the energy by 0.02 eV on average (1%), and 0.19 at most. In 27 cases on nine crystalline faces, a slab half as thick again moved it by 0.01 eV on average (1%) and 0.08 at most, but on rutile TiO₂(110) the thickness moved it by up to 0.3 eV (12%).", "notes": ["This is the stoichiometric face, whose singly bonded Cu have sunk sideways, 1.6 Å from their sites, and move easily. A face without them may be more stable, and wasn't tried.", "Relaxed again without the adsorbate, the slab ended 0.12 eV below its first form in r²SCAN+rVV10, and the energies count from that lower one. The search was then made again on the lowered slab, and its counts are of that second one."], "doubts": ["Some of these results are doubtful; see the notes after them."], "adsorption_energy_eV": {"r²SCAN+rVV10": -1.56, "rev-vdW-DF2": -1.39, "RPBE-D3": -1.33, "HSE06-D3": -1.65, "ωB97M-V": -1.68}, "agreement": "The 5 functionals agree on the sign. They span 0.35 eV, or 22% of r²SCAN+rVV10's value.", "in_r²SCAN+rVV10": {"geometry": {"about": "A bond here is a distance within 0.4 Å of the sum of two covalent radii, or 0.3 Å with H.", "binding": "1 of its O is bonded to 1 Cu of the surface; 1 of its H is bonded to 1 O of the surface. It donates 1 hydrogen bond.", "bonds_to_the_surface": {"adsorbate O (which had bonds to 1 C) to surface Cu (which had bonds to 1 O)": {"ang": [1.85], "bond_index_ICOBI": [0.3]}, "adsorbate H (which had bonds to 1 O) to surface O (which had bonds to 3 Cu)": {"ang": [1.26], "bond_index_ICOBI": [0.37]}}, "hydrogen_bonds_ang": [{"adsorbate O–H···O": 1.26}], "height_of_its_lowest_O_over_the_outermost_O_ang": 1.31, "its_most_changed_bonds_free_and_adsorbed_ang": {"O–H": [[0.97, 1.156]], "C–O": [[1.343, 1.268], [1.197, 1.249]], "C–H": [[1.098, 1.097]]}, "largest_move_in_the_slab_but_for_H_ang": {"Cu": 0.95}, "shortest_distance_to_its_periodic_images_ang": 9.69}, "parts_of_the_energy_eV": {"straining_the_slab": 0.47, "straining_the_adsorbate": 0.87, "joining_the_two_in_those_shapes": -2.9}, "rVV10's_term_within_the_whole_eV": -0.18, "bader_charges_e": {"net_on_the_adsorbate's_atoms": -0.02, "at_its_closest_bonds_before_and_after": {"adsorbate O (which had bonds to 1 C)": [-1.21, -1.24], "surface Cu (which had bonds to 1 O)": [0.33, 0.6], "adsorbate H (which had bonds to 1 O)": [0.59, 0.65], "surface O (which had bonds to 3 Cu)": [-1.07, -1.17]}}, "dipole_of_the_free_adsorbate_debye": 1.55, "shift_of_the_vacuum_level_on_adsorption_eV": -0.2, "vibrations": {"about": "Harmonic and unscaled. The slab is fixed but for atoms bonded to the adsorbate (unless 6.5 or more times as heavy as their partner), so some modes are partly the slab's. The zero-point change is with all of it fixed. The adsorbed list has only modes with over 12% of their kinetic energy on the adsorbate. Modes against the surface are rough, and those under 100 cm⁻¹ aren't listed.", "free_per_cm": [3706, 3030, 1809, 1400, 1300, 1117, 1044, 693, 631], "adsorbed_per_cm": [3046, 1705, 1470, 1417, 1355, 1281, 1035, 748, 697, 446, 289, 211, 174, 124, 116], "change_of_zero_point_energy_on_adsorption_eV": -0.05}, "other_relaxed_structures": [{"binding": "1 of its O is bonded to 1 Cu of the surface. It donates 1 hydrogen bond.", "closest_bonds": ["adsorbate O (which had bonds to 1 C) to surface Cu (which had bonds to 1 O), 1.86 Å"], "energy_from_the_same_zero_eV": -1.55}, {"binding": "It is split into CHO2 (bonded to the surface's Cu) and H (bonded to the surface's O). Within the adsorbate 1 O–H bond opened.", "energy_from_the_same_zero_eV": -1.57}], "structure": {"about": "In Å, from the slab's nearest atom, with z along the outward normal.", "cell_ang": [[11.965, 0.0, 0.0], [-5.982, 10.362, 0.0], [0.0, 0.0, 26.0]], "adsorbate": ["O 0.81 0.38 2.24", "C 1.96 0.91 2.35", "O 2.75 1.28 1.46", "H 0.41 0.19 1.17", "H 2.30 1.05 3.39"], "nearest_atoms_of_the_slab": ["O 0.00 0.00 0.00", "Cu 2.82 1.40 -0.39", "Cu 1.45 -0.89 -0.74", "Cu 0.05 1.71 -0.71", "Cu -1.35 -1.12 -0.52", "Cu 1.82 4.06 -0.57", "O 3.41 4.54 0.16", "Cu 4.84 3.65 -0.43", "O 3.25 1.53 -2.19", "Cu 4.66 -1.33 -0.46"]}}, "orbital_levels_from_the_vacuum_eV": {"about": "A thin slab's edges differ from a thick crystal's, and may be those of either face. An empty level within 1.2 eV of the vacuum is left out.", "r²SCAN+rVV10": {"free_adsorbate": {"highest_filled": -7.23}, "clean_slab_on_the_mesh": {"highest_filled": -5.03, "lowest_empty": -4.17}, "with_the_adsorbate_on_the_mesh": {"highest_filled": -4.83, "lowest_empty": -3.91, "shares_of_those_on_the_adsorbate": [0.0, 0.0]}}, "HSE06": {"free_adsorbate": {"highest_filled": -8.21}, "clean_slab_on_the_mesh": {"highest_filled": -5.62, "lowest_empty": -3.61}, "with_the_adsorbate_on_the_mesh": {"highest_filled": -5.48, "lowest_empty": -3.39, "shares_of_those_on_the_adsorbate": [0.0, 0.0]}}}, "notes_on_the_results": {"doubts": ["It counts as whole, but has 1 O–H bond stretched by over 18%, and so has gone part of the way to a reaction."]}, "runs_below": "They are those on the slab with its adsorbate, and any that ran out of memory. The references' had like inputs, and are left out with their warnings. The first steps were stopped after six on purpose, which the DFT code can call a failure.", "run_times": ["search for poses with the learned potential PET-MAD-S 1.6.0 and D3, 2 runs (101 atoms): 1,323 to 1,593 s each on 16 vCPUs (AMD EPYC).", "r²SCAN+rVV10 first steps from several poses in the DFT code, 5 runs (101 atoms): 218 to 737 s each on 8 vCPUs (AMD EPYC, Intel Xeon).", "r²SCAN+rVV10 relaxation, 8 runs (101 atoms): 139 to 540 s each on 8 vCPUs (AMD EPYC, Intel Xeon).", "relaxations with a learned potential, and not DFT (101 atoms): 30 s on one shared H100.", "r²SCAN+rVV10 forces at displaced structures, for vibrations, in the DFT code, 2 runs (101 atoms): 1,161 to 1,813 s each on 8 vCPUs (AMD EPYC, Intel Xeon).", "r²SCAN+rVV10 single point, 4 runs (101 atoms): 227 to 656 s each on 8 vCPUs (AMD EPYC, Intel Xeon).", "rev-vdW-DF2 and RPBE single points (101 atoms): 45 s on 8 vCPUs (AMD EPYC).", "HSE06 single point (101 atoms): 521 s on 8 vCPUs (AMD EPYC).", "ωB97M-V single point (101 atoms): 2,295 s on 8 vCPUs (AMD EPYC)."]}